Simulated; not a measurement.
{"formula": "BaSnO3", "space_group": "Pm-3m", "property": "surface energy and band edges", "of": {"face": "(1 1 0)", "termination": "half a plane of O, with BaSnO at 1.46 Å beneath it as cut"}, "method": {"name": "r²SCAN on a slab, with HSE06 for the band edges that are marked so", "program": "dft", "known_error": "In our tests on ten faces, ionisation energies were on average 0.4 eV off in HSE06 and 0.8 in r²SCAN, and up to 1.1 and 1.7 too low (MgO), and seven faces' affinities 0.3 and 0.4 eV off on average, and up to 0.9 and 1.2; the surface energy is untested."}, "notes": ["The band edges are the crystal's own, and leave out the face's states in the gap.", "The cut leaves half of one plane on each side, and a face that ends in a whole plane can have very different values.", "The cut breaks 24.9 Ba–O (2.92 Å) and 8.3 Sn–O (2.07 Å) bonds per nm², for the two new faces together.", "The slab is bare and stoichiometric. A learned potential (PET-OMat) chose its cut and starting positions, from which r²SCAN relaxed it, with its middle held. A reconstruction may have been missed.", "The values leave out spin–orbit coupling.", "The remaining notes are on the crystal's structure and ground state.", "The gap of an oxide of Zn, Cd, In or tetravalent Sn in r²SCAN is often half the real one."], "values": {"surface_energy_J_per_m2": 1.43, "ionisation_energy_eV": 6.79, "electron_affinity_eV": 5.23, "ionisation_energy_hse06_eV": 7.55, "electron_affinity_hse06_eV": 5.04, "gap_at_face_eV": 1.14, "filled_surface_states_above_valence_top_eV": 0.43, "tensile_surface_stress_averaged_over_directions_N_per_m": 0.0, "outer_atoms_move_out_from_slab_middle_A": {"O": -0.28}}, "measured": ["Measured on BaSnO3 (Pm-3m): electron affinity 3.91 eV.", "Measured on BaSnO3 (Pm-3m): ionisation energy 7.01 eV."], "structure": {"cell": {"a": 4.131}, "sites": [["Ba", "1a", 0, 0, 0], ["Sn", "1b", 0.5, 0.5, 0.5], ["O", "3c", 0, 0.5, 0.5]], "relaxed_in": "r²SCAN", "starting_structure": "a measured one from the Crystallography Open Database", "slab": {"atoms": 70, "thickness_A": 20.4, "surface_cell": {"a": 5.84, "b": 8.26, "gamma": 90.0}}}, "ground_state": {"method": "r²SCAN", "program": "dft", "energy_above_hull_meV_per_atom": 0, "magnetic_order": "none"}, "run_times": {"this_property": ["The learned potential PET-OMat, first guess at the structure, which DFT may not use (5 atoms): 9 s on 4 vCPUs (Intel Xeon).", "The learned potential PET-OMat, screening and relaxations of candidate slabs, 3 runs (at most 128 atoms): from 53 s (1 face) to 3.0 min (7 faces) on 16 vCPUs (AMD EPYC), summing to 5.3 min.", "r²SCAN single point, 9 runs: from 2 s (5 atoms, 150 k-points) to 49 s (50 atoms, 6 k-points, cell with vacuum) on 4 vCPUs (AMD EPYC), summing to 3.2 min.", "r²SCAN single point, 5 runs (cell with vacuum): from 19 s (50 atoms, 12 k-points) to 2.2 min (90 atoms, 9 k-points) on 16 vCPUs, summing to 4.2 min.", "r²SCAN relaxation in a fixed cell (20 atoms, 16 k-points, cell with vacuum, 5 steps): 59 s on 4 vCPUs (AMD EPYC).", "r²SCAN relaxation in a fixed cell, 5 runs (cell with vacuum): from 45 s (30 atoms, 36 k-points, 5 steps) to 7.2 min (90 atoms, 4 k-points, 9 steps) on 16 vCPUs (AMD EPYC), summing to 16 min.", "r²SCAN single point with band energies, 3 runs (cell with vacuum): from 30 s (30 atoms, 49 k-points, bands at 23 k-points) to 4.9 min (90 atoms, 9 k-points, bands at 14 k-points) on 16 vCPUs (AMD EPYC), summing to 6.9 min.", "r²SCAN single point with band energies, 2 runs (5 atoms, bands at 1 k-point): 1 s (5×5×5 k-mesh) and 3 s (128 k-points) on 4 vCPUs (AMD EPYC).", "HSE06 single point, 4 runs: from 4 s (5 atoms, 128 k-points) to 2.4 h (60 atoms, 4 k-points, cell with vacuum) on 16 vCPUs, summing to 2.6 h.", "Together these used 50 vCPU-hours.", "These runs were for 3 cuts of its faces together."]}}